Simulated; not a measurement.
{"material": "Ru(0001) on MoO₂(−101) (tugarinovite structure)", "family": "metal films on metallic oxides", "design": {"metal": "Ru(0001)", "substrate": "MoO2(-101)"}, "interface": "Ru(0001) on MoO₂(−101) (tugarinovite structure)", "metal_structure": "hcp", "model": "A clean film on a clean face, at 0 K. It is strained to a common cell with at least six of its atoms to a layer, and never to a smaller one or a multiple of that, even where the two lattices match, so it usually meets the face at many different sites. The work of adhesion is the work to part them, or twice the metal's surface energy if that is less. The contact angle follows from it by the Young–Dupré equation.", "method": "r²SCAN+rVV10 with PAW at 450 eV, in the DFT code. The learned potential PET-MAD searched for the face's reconstruction and the film's placing, and DFT relaxed the lowest that it found, with the ceramic's lower half held and the film's outer layers rigid. There is no dipole correction. Each material's crystal and surface energy, and an insulator's band edges, were calculated once beforehand, and aren't among this design's timed runs.", "check_against_measurements": {"summary": "No measurement of wetting was found for these crystals, so the values are unchecked. On insulating oxides and halides, the same method's changes were 0.73 J/m² off, against 0.84 for predicting none.", "properties": {}}, "known_limit": "There is no Hubbard U, and no spin unless the metal is a magnet, so the oxide's metal ions at the cut face may be poorly described.", "work_of_adhesion_J_per_m2": 2.24, "work_to_part_J_per_m2": 2.24, "work_to_part_before_sides_relax_J_per_m2": 3.94, "work_to_part_by_PET_MAD_J_per_m2": 1.15, "contact_angle_degrees": 108, "metal_surface_energy_J_per_m2": 3.24, "ceramic_surface_energy_mean_of_both_faces_J_per_m2": 2.04, "first_layer_above_highest_ceramic_atom_angstrom": 1.6, "first_layer_to_nearest_ceramic_atom": {"Ru–O": {"least_angstrom": 1.98, "mean_angstrom": 2.3}, "Ru–Mo": {"least_angstrom": 2.52, "mean_angstrom": 2.92}}, "in_the_top_angstrom_of_a_cell_of_the_bare_face": "2 O", "area_angstrom2": 81.1, "film_principal_strains": [0.0401, -0.0464], "angle_as_laid_between_film_shortest_in_plane_bond_and_face_shortest_repeat_degrees": 9.3, "k_mesh": [4, 3, 1], "crystals": ["MoO₂ is indexed in P21/c, with a = 5.522 Å, b = 4.864 Å, c = 5.625 Å, β = 120.2°, as DFT relaxed it. It started from the Materials Project's entry mp-559140, which PET-MAD relaxed first."], "structure_relaxed_by_PET_MAD": {"cell_angstrom": [[-5.561, 4.864, 0.0], [-5.561, -9.727, 0.0], [0.0, 0.0, 28.491]], "elements": ["O", "O", "O", "O", "O", "O", "Mo", "Mo", "Mo", "Mo", "Mo", "Mo", "O", "O", "O", "O", "O", "O", "O", "O", "O", "O", "O", "O", "Mo", "Mo", "Mo", "Mo", "Mo", "Mo", "O", "O", "O", "O", "O", "O", "O", "O", "O", "O", "O", "O", "Mo", "Mo", "Mo", "Mo", "Mo", "Mo", "O", "O", "O", "O", "O", "O", "O", "O", "O", "O", "O", "O", "Mo", "Mo", "Mo", "Mo", "Mo", "Mo", "O", "O", "O", "O", "O", "O", "Ru", "Ru", "Ru", "Ru", "Ru", "Ru", "Ru", "Ru", "Ru", "Ru", "Ru", "Ru", "Ru", "Ru", "Ru", "Ru", "Ru", "Ru", "Ru", "Ru", "Ru", "Ru", "Ru", "Ru", "Ru", "Ru", "Ru", "Ru", "Ru", "Ru", "Ru", "Ru", "Ru", "Ru", "Ru", "Ru", "Ru", "Ru", "Ru", "Ru", "Ru", "Ru", "Ru", "Ru", "Ru", "Ru", "Ru", "Ru", "Ru", "Ru", "Ru", "Ru"], "positions_angstrom": [[-7.016, 0.187, 5.5], [-7.016, -4.677, 5.5], [-1.455, 0.187, 5.5], [-4.354, -5.668, 5.898], [-9.915, -5.668, 5.898], [-4.354, -0.804, 5.898], [-8.405, -4.885, 6.731], [-2.845, -0.021, 6.731], [-2.845, -4.885, 6.731], [-5.792, -0.09, 6.943], [-5.792, -4.954, 6.943], [-0.232, -0.09, 6.943], [-9.891, -3.832, 7.688], [-4.331, 1.032, 7.688], [-4.331, -3.832, 7.688], [-7.152, -3.801, 7.896], [-1.591, 1.063, 7.896], [-7.152, 1.063, 7.896], [-8.482, -1.346, 8.111], [-8.482, -6.21, 8.111], [-2.921, -1.346, 8.111], [-5.812, -1.479, 8.22], [-5.812, -6.343, 8.22], [-5.812, 3.385, 8.22], [-4.225, -7.294, 9.199], [-4.225, 2.433, 9.199], [-4.225, -2.431, 9.199], [-7.316, -2.411, 9.308], [-7.316, -7.274, 9.308], [-1.755, -2.411, 9.308], [-5.739, -3.384, 10.226], [-5.739, -8.248, 10.226], [-5.739, 1.479, 10.226], [-8.6, -3.485, 10.389], [-3.039, 1.378, 10.389], [-3.039, -3.485, 10.389], [-4.377, -5.917, 10.517], [-4.377, 3.81, 10.517], [-4.377, -1.054, 10.517], [-7.214, -0.97, 10.714], [-7.21, -5.832, 10.697], [-1.669, -0.98, 10.728], [-5.636, -4.819, 11.615], [-0.102, 0.068, 11.607], [-5.654, 0.05, 11.627], [-3.18, -4.869, 11.758], [-8.752, -4.905, 11.74], [-3.185, -0.035, 11.779], [-7.151, -3.848, 12.549], [-1.634, 1.047, 12.566], [-7.18, 1.053, 12.619], [-9.995, -3.66, 12.608], [-4.436, 1.187, 12.677], [-4.447, -3.742, 12.78], [-5.853, -1.3, 13.11], [-5.789, -6.163, 13.061], [-5.784, 3.579, 13.077], [-8.656, -1.38, 13.213], [-8.606, -6.258, 13.194], [-3.124, -1.381, 13.296], [-7.216, -2.556, 13.978], [-7.045, -7.331, 14.086], [-1.482, -2.466, 14.034], [-4.6, -7.311, 14.23], [-4.539, 2.45, 14.239], [-4.717, -2.408, 14.292], [-8.69, -3.772, 14.683], [-2.959, 1.307, 14.923], [-3.044, -3.471, 14.977], [-6.021, -3.896, 14.972], [-5.83, -8.818, 14.692], [-5.775, 0.98, 14.802], [-13.621, -4.662, 16.671], [-10.967, -5.816, 16.522], [-13.982, -2.054, 16.378], [-15.628, -6.202, 16.659], [-13.176, -7.209, 16.55], [-16.191, -3.574, 16.678], [-15.12, -8.852, 16.742], [-12.702, -9.939, 16.694], [-17.33, -10.288, 16.455], [-14.777, -11.417, 16.629], [-17.809, -7.592, 16.51], [-16.984, -12.877, 16.501], [-14.376, -14.038, 16.601], [-15.098, -4.722, 18.744], [-12.514, -5.863, 18.677], [-15.538, -2.072, 18.684], [-17.247, -6.235, 18.707], [-14.667, -7.355, 18.764], [-12.115, -8.455, 18.741], [-16.818, -8.867, 18.716], [-14.205, -10.023, 18.758], [-18.9, -10.399, 18.602], [-16.414, -11.448, 18.666], [-13.769, -12.643, 18.69], [-12.939, -3.243, 18.697], [-15.962, -14.078, 18.678], [-13.531, -4.651, 20.863], [-10.965, -5.773, 20.863], [-13.959, -2.032, 20.863], [-15.67, -6.148, 20.863], [-13.103, -7.27, 20.863], [-16.098, -3.529, 20.863], [-15.242, -8.766, 20.863], [-12.676, -9.889, 20.863], [-17.381, -10.263, 20.863], [-14.814, -11.385, 20.863], [-17.808, -7.644, 20.863], [-16.953, -12.882, 20.863], [-14.386, -14.004, 20.863], [-15.099, -4.776, 22.991], [-12.533, -5.898, 22.991], [-15.527, -2.157, 22.991], [-17.238, -6.272, 22.991], [-14.672, -7.395, 22.991], [-12.105, -8.517, 22.991], [-16.81, -8.891, 22.991], [-14.244, -10.014, 22.991], [-18.949, -10.388, 22.991], [-16.383, -11.51, 22.991], [-13.816, -12.632, 22.991], [-12.961, -3.279, 22.991], [-15.955, -14.129, 22.991]]}, "structure_relaxed_by_DFT": {"cell_angstrom": [[-5.561, 4.864, 0.0], [-5.561, -9.727, 0.0], [0.0, 0.0, 28.491]], "elements": ["O", "O", "O", "O", "O", "O", "Mo", "Mo", "Mo", "Mo", "Mo", "Mo", "O", "O", "O", "O", "O", "O", "O", "O", "O", "O", "O", "O", "Mo", "Mo", "Mo", "Mo", "Mo", "Mo", "O", "O", "O", "O", "O", "O", "O", "O", "O", "O", "O", "O", "Mo", "Mo", "Mo", "Mo", "Mo", "Mo", "O", "O", "O", "O", "O", "O", "O", "O", "O", "O", "O", "O", "Mo", "Mo", "Mo", "Mo", "Mo", "Mo", "O", "O", "O", "O", "O", "O", "Ru", "Ru", "Ru", "Ru", "Ru", "Ru", "Ru", "Ru", "Ru", "Ru", "Ru", "Ru", "Ru", "Ru", "Ru", "Ru", "Ru", "Ru", "Ru", "Ru", "Ru", "Ru", "Ru", "Ru", "Ru", "Ru", "Ru", "Ru", "Ru", "Ru", "Ru", "Ru", "Ru", "Ru", "Ru", "Ru", "Ru", "Ru", "Ru", "Ru", "Ru", "Ru", "Ru", "Ru", "Ru", "Ru", "Ru", "Ru", "Ru", "Ru", "Ru", "Ru"], "positions_angstrom": [[-7.016, 0.187, 5.5], [-7.016, -4.677, 5.5], [-1.455, 0.187, 5.5], [-4.354, -5.668, 5.898], [-9.915, -5.668, 5.898], [-4.354, -0.804, 5.898], [-8.405, -4.885, 6.731], [-2.845, -0.021, 6.731], [-2.845, -4.885, 6.731], [-5.792, -0.09, 6.943], [-5.792, -4.954, 6.943], [-0.232, -0.09, 6.943], [-9.891, -3.832, 7.688], [-4.331, 1.032, 7.688], [-4.331, -3.832, 7.688], [-7.152, -3.801, 7.896], [-1.591, 1.063, 7.896], [-7.152, 1.063, 7.896], [-8.482, -1.346, 8.111], [-8.482, -6.21, 8.111], [-2.921, -1.346, 8.111], [-5.812, -1.479, 8.22], [-5.812, -6.343, 8.22], [-5.812, 3.385, 8.22], [-4.225, -7.294, 9.199], [-4.225, 2.433, 9.199], [-4.225, -2.431, 9.199], [-7.316, -2.411, 9.308], [-7.316, -7.274, 9.308], [-1.755, -2.411, 9.308], [-5.739, -3.384, 10.226], [-5.739, -8.248, 10.226], [-5.739, 1.479, 10.226], [-8.6, -3.485, 10.389], [-3.039, 1.378, 10.389], [-3.039, -3.485, 10.389], [-4.377, -5.917, 10.517], [-4.377, 3.81, 10.517], [-4.377, -1.054, 10.517], [-7.224, -0.974, 10.702], [-7.208, -5.836, 10.698], [-1.672, -0.982, 10.726], [-5.647, -4.823, 11.617], [-0.107, 0.057, 11.606], [-5.668, 0.04, 11.617], [-3.183, -4.871, 11.748], [-8.744, -4.894, 11.731], [-3.187, -0.03, 11.765], [-7.161, -3.848, 12.539], [-1.646, 1.034, 12.559], [-7.193, 1.029, 12.601], [-10.004, -3.646, 12.591], [-4.446, 1.188, 12.66], [-4.438, -3.728, 12.762], [-5.884, -1.304, 13.087], [-5.781, -6.147, 13.087], [-5.772, 3.592, 13.067], [-8.67, -1.396, 13.163], [-8.617, -6.277, 13.128], [-3.129, -1.378, 13.254], [-7.236, -2.54, 13.991], [-7.063, -7.323, 14.067], [-1.473, -2.458, 14.02], [-4.595, -7.308, 14.215], [-4.547, 2.452, 14.189], [-4.737, -2.392, 14.236], [-8.7, -3.829, 14.624], [-2.972, 1.299, 14.884], [-3.044, -3.469, 14.938], [-6.024, -3.88, 14.949], [-5.851, -8.796, 14.685], [-5.771, 0.991, 14.783], [-13.634, -4.66, 16.634], [-10.986, -5.824, 16.525], [-13.989, -2.068, 16.316], [-15.633, -6.218, 16.611], [-13.223, -7.193, 16.455], [-16.192, -3.598, 16.669], [-15.15, -8.863, 16.696], [-12.721, -9.906, 16.636], [-17.365, -10.288, 16.475], [-14.763, -11.423, 16.55], [-17.83, -7.589, 16.498], [-16.966, -12.904, 16.512], [-14.383, -14.028, 16.562], [-15.085, -4.761, 18.714], [-12.54, -5.879, 18.652], [-15.548, -2.098, 18.662], [-17.253, -6.232, 18.656], [-14.688, -7.376, 18.733], [-12.145, -8.462, 18.701], [-16.829, -8.889, 18.688], [-14.223, -10.032, 18.707], [-18.934, -10.405, 18.576], [-16.4, -11.47, 18.638], [-13.797, -12.639, 18.66], [-12.968, -3.242, 18.673], [-15.964, -14.103, 18.644], [-13.543, -4.662, 20.794], [-10.977, -5.784, 20.794], [-13.971, -2.043, 20.794], [-15.682, -6.158, 20.794], [-13.115, -7.28, 20.794], [-16.11, -3.539, 20.794], [-15.254, -8.777, 20.794], [-12.688, -9.899, 20.794], [-17.393, -10.274, 20.794], [-14.826, -11.396, 20.794], [-17.82, -7.655, 20.794], [-16.965, -12.892, 20.794], [-14.398, -14.015, 20.794], [-15.111, -4.786, 22.922], [-12.545, -5.909, 22.922], [-15.539, -2.167, 22.922], [-17.25, -6.283, 22.922], [-14.684, -7.405, 22.922], [-12.117, -8.528, 22.922], [-16.822, -8.902, 22.922], [-14.256, -10.024, 22.922], [-18.961, -10.398, 22.922], [-16.395, -11.521, 22.922], [-13.828, -12.643, 22.922], [-12.973, -3.29, 22.922], [-15.967, -14.14, 22.922]]}, "run_times": ["search of a film's placings with PET-MAD (124 atoms): 197 s on 16 vCPUs (AMD EPYC).", "r²SCAN+rVV10 relaxation of a slab, 6 runs (52 to 124 atoms): 49 to 798 s each on 16 vCPUs (AMD EPYC, Intel Xeon)."]}